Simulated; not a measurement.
{"step": "Si–F + H₂O → Si–OH + HF", "site": "a dangling bond on Si, backed by two Si and one Ge (a centre of the Pb family)", "place": "0.9 Å into the Si₀.₅Ge₀.₅ from interface 1, strained Si₀.₅Ge₀.₅(001) under SiO₂", "stack": "SiO₂ on strained Si₀.₅Ge₀.₅(001)", "series": ["water at one passivated site (at H106, a dangling bond on Si, backed by two Si and one Ge (a centre of the Pb family)) in a stack of SiO₂ on strained Si₀.₅Ge₀.₅(001), by the passivant", "the step X–F + H₂O → X–OH + HF (X is the site's own atom), at the dangling bonds in a stack of SiO₂ on strained Si₀.₅Ge₀.₅(001)", "X–F + H₂O → X–OH + HF (X is the site's own atom), at the dangling bond that H106 leaves in a stack of SiO₂ on Si(001) (model 3), and in stacks of the same bonding, by the channel's share of Ge"], "model": "The clean cell has 208 atoms and is 10.9 × 10.9 Å in the plane. It repeats 18 Å of Si₀.₅Ge₀.₅ and 12 Å of amorphous SiO₂, with no vacuum. In the plane the Si₀.₅Ge₀.₅ has r²SCAN's lattice constant of Si (a = 5.444 Å). The alloy is ordered, but its atoms that bond to the film's anions are all Si, and so are those that bear H. Its band edges are those of a 16-atom cell, which in r²SCAN lay within 0.06 eV (about 10% of the gap) of the mean of six random 64-atom ones. The film is one small, fully bonded network of about 2.2 g/cm³, which stands in for the glass. The channel's atoms with one, two and three bonds to O number 2, 5 and 2 at interface 1, and 2, 5 and 0 at interface 2. The cell has the bonds of a model of SiO₂ on Si(001). That is one of 48 networks that were annealed by switching bonds under a model of springs, with six H atoms on chosen sorts of site. The learned potential PET-MAD relaxed the lowest, and r²SCAN chose among eight for a low energy, a clean gap, a small field in the channel and a usual density. The cell was aged until 47 anneals and pushes with PET-MAD proposed nothing that r²SCAN put 0.01 eV lower. r²SCAN then relaxed its atoms and its period. A real interface has many local structures, and this is only one. The disorder of so small a cell leaves a built-in field of about 0.5 V/nm in the film, in HSE06, which shifts its levels with depth.", "method": "Plane-wave PAW DFT in our DFT code, with waves that fade out about a cutoff of 510 eV and end at 561, the one k-point (¼, ¼, ¼) and 0.01 eV of Gaussian smearing. A model of springs sketched routes for this step, with its possible partners and the sides from which they meet. A learned potential followed those, and proposed 4 routes. The meta-GGA r²SCAN took a single point at each one's top, and relaxed the ends of each, with all atoms free in a fixed lattice. It ran a climbing-image nudged elastic band of five inner images on 3 of them, and the one with about the lowest top is given, with a preference for the named bonds and for low ends. The screened hybrid HSE06 then relaxed that route's ends and band again. The values in the double range-separated hybrid HISS are single points on HSE06's structures. The values in r²SCAN+rVV10 and the GGA RPBE are single points on r²SCAN's structures. The periodic images of each stage's fitted dipole are removed by this study's own model of layered dielectrics. Every functional's start, top and end were solved with a search for lower electronic states. This is one step at one site of one model, and another mechanism can be lower. The energies have no vibrations, tunnelling or temperature.", "known_errors": "Against 10 measured activation energies of H₂'s reaction with dangling bonds and of the H's loss, with zero-point terms, HSE06 was 0.35 eV off on average (16% of their size). That missed our marks, but beat predicting no change between like cases. The others' mean misses were: HISS 0.36 eV (17%), r²SCAN 0.39 eV (18%). At the Si and Ge of a channel, its barriers counted from H₂ in the gas were on average 0.33 eV too low (21%), and its energies to free an H atom 0.48 eV too high (18%). Some of the measured barriers count from H₂ dissolved in the oxide, which could move that first error by 0.1 eV (6%) either way. Those are all in Si, SiGe, SiC or SiO₂, and no other material's, passivant's or step's energy was checked. In 162 cases drawn at random, a wider search from another seed found a top over 0.1 eV lower in r²SCAN for 11, by up to 1.05 eV (65% of its barrier). In 124 cases, VASP's r²SCAN barrier on the same structures differed by 0.01 eV on average (0.9%). A site alone was relaxed once from the clean stack's structure, with no search for lower forms. ", "notes": ["In r²SCAN another route's start, with the reactants placed otherwise, lies 0.27 eV under this one's, so the barrier from there is that much higher."], "conventions": "The reaction energy is the end's less the start's. Each is this route's own local minimum, with the reactants or the products side by side, and their lowest form can lie well under it. Atoms keep their numbers in the clean stack, but for added ones and the site's own H, which follow those, and z runs across the layers. Each near atom is given in one periodic image, so a bond may cross the cell's edge. An IAO charge is an atom's charge in our DFT code's intrinsic atomic orbitals.", "bonds_in_HSE06": {"broken": ["Si100–F209", "O210–H212"], "formed": ["Si100–O210", "F209–H212"]}, "barrier_eV": {"HSE06": 0.85, "HISS": 0.95, "r²SCAN": 0.89, "r²SCAN+rVV10": 0.89, "RPBE": 0.76}, "reverse_barrier_eV": {"HSE06": 0.97, "HISS": 1.06, "r²SCAN": 0.94, "r²SCAN+rVV10": 0.93, "RPBE": 0.83}, "reaction_energy_eV": {"HSE06": -0.11, "HISS": -0.11, "r²SCAN": -0.05, "r²SCAN+rVV10": -0.04, "RPBE": -0.07}, "eV over the neutral passivated site alone and H₂O in the gas": {"start": {"HSE06": 0.22, "HISS": 0.16, "r²SCAN": -0.04, "r²SCAN+rVV10": -0.26, "RPBE": 0.68}, "top": {"HSE06": 1.08, "HISS": 1.1, "r²SCAN": 0.85, "r²SCAN+rVV10": 0.63, "RPBE": 1.44}, "end": {"HSE06": 0.11, "HISS": 0.05, "r²SCAN": -0.09, "r²SCAN+rVV10": -0.29, "RPBE": 0.61}}, "agreement_of_the_functionals": {"spread_of_the_barrier": "0.19 eV, or 22% of HSE06's barrier", "all_give_the_reaction_energy_one_sign": true}, "paths": {"HSE06": {"distance_along_it_angstrom": [0.0, 1.06, 2.6, 3.72, 4.93, 5.89, 7.03], "uncorrected_energy_eV": [0.0, 0.07, 0.34, 0.85, 0.12, -0.03, -0.11], "lengths_angstrom": {"Si100–F209": [1.62, 1.62, 1.67, 2.09, 3.01, 3.18, 3.21], "Si100–O210": [3.39, 2.71, 2.0, 1.78, 1.67, 1.67, 1.67], "F209–H212": [2.09, 2.64, 2.07, 1.25, 0.95, 0.95, 0.96], "O210–H212": [0.96, 0.96, 0.97, 1.1, 1.52, 1.55, 1.54]}}, "r²SCAN": {"distance_along_it_angstrom": [0.0, 1.23, 2.42, 3.61, 4.66, 6.09, 7.2], "uncorrected_energy_eV": [0.0, 0.13, 0.35, 0.89, 0.22, 0.01, -0.04], "lengths_angstrom": {"Si100–F209": [1.63, 1.63, 1.67, 2.11, 2.96, 3.21, 3.21], "Si100–O210": [3.36, 2.57, 2.04, 1.79, 1.68, 1.68, 1.67], "F209–H212": [2.13, 2.6, 2.12, 1.27, 0.96, 0.96, 0.96], "O210–H212": [0.96, 0.97, 0.97, 1.1, 1.51, 1.55, 1.55]}}}, "hydrogen's_vibrations_in_r²SCAN": {"moving_atoms_with_all_others_held": ["H212"], "harmonic_modes_per_cm": {"start": [385, 1108, 3739], "top": [603, 1123, 2012], "end": [760, 929, 3126]}, "note": "The top's unstable mode needs atoms that are held here, so it isn't among these, and the top's zero-point term keeps a mode too many.", "zero_point_energy_to_add_eV": {"barrier": {"H": -0.093, "D": -0.066}, "reverse_barrier": {"H": -0.067, "D": -0.047}, "reaction_energy": {"H": -0.026, "D": -0.018}}}, "rates": {"about": "Estimates as (kT/h) exp(−barrier/kT), with any zero-point term above, and with no entropy or tunnelling. They are for atoms that already lie as at that end, so the supply of a reactant isn't in them. A barrier under 0.15 eV has none, nor has a path with no top between its ends, or an end that is held or that lies over a dip. The isotope ratio is from the harmonic partition functions of the modes above. An error of 0.1 eV is a factor of 18 at 125 °C, and of 6 at 400 °C.", "forward at 125 °C": {"log10_per_second": {"HSE06": 3.3, "HISS": 2.1, "r²SCAN": 2.8, "r²SCAN+rVV10": 2.8, "RPBE": 4.5}, "spread_in_decades": 2.4, "rate_over_that_with_D_for_every_moving_H": 2.3}, "forward at 400 °C": {"log10_per_second": {"HSE06": 7.5, "HISS": 6.7, "r²SCAN": 7.2, "r²SCAN+rVV10": 7.2, "RPBE": 8.2}, "spread_in_decades": 1.5, "rate_over_that_with_D_for_every_moving_H": 1.6}, "reverse at 125 °C": {"log10_per_second": {"HSE06": 1.5, "HISS": 0.3, "r²SCAN": 1.9, "r²SCAN+rVV10": 2.0, "RPBE": 3.3}, "spread_in_decades": 3.0, "rate_over_that_with_D_for_every_moving_H": 1.7}, "reverse at 400 °C": {"log10_per_second": {"HSE06": 6.4, "HISS": 5.7, "r²SCAN": 6.6, "r²SCAN+rVV10": 6.7, "RPBE": 7.4}, "spread_in_decades": 1.7, "rate_over_that_with_D_for_every_moving_H": 1.4}}, "electrons_in_HSE06": {"gap of Si₀.₅Ge₀.₅, eV": 0.74, "start": {"iao_charges": {"F209": -0.54, "O210": -0.78, "H211": 0.38, "H212": 0.39, "Si100": 0.58}}, "top": {"iao_charges": {"F209": -0.59, "O210": -0.7, "H211": 0.39, "H212": 0.42, "Si100": 0.58}}, "end": {"iao_charges": {"F209": -0.52, "O210": -0.79, "H211": 0.38, "H212": 0.45, "Si100": 0.51}}}, "ends_in_HSE06": {"start": [{"atom": "F209", "bonds_angstrom": {"Si100": 1.623}}, {"atom": "O210", "bonds_angstrom": {"H212": 0.957, "H211": 0.966}, "bond_angles_degrees": [103.8]}, {"atom": "H211", "bonds_angstrom": {"O210": 0.966}}, {"atom": "H212", "bonds_angstrom": {"O210": 0.957}}, {"atom": "Si100", "bonds_angstrom": {"F209": 1.623, "Si92": 2.307, "Si105": 2.307, "Ge93": 2.415}, "bond_angles_degrees": [99.3, 103.5, 108.1, 112.8, 114.3, 119.4]}], "end": [{"atom": "F209", "bonds_angstrom": {"H212": 0.956}}, {"atom": "O210", "bonds_angstrom": {"H211": 0.975, "Si100": 1.667}, "bond_angles_degrees": [116.8]}, {"atom": "H211", "bonds_angstrom": {"O210": 0.975}}, {"atom": "H212", "bonds_angstrom": {"F209": 0.956}}, {"atom": "Si100", "bonds_angstrom": {"O210": 1.667, "Si105": 2.31, "Si92": 2.318, "Ge93": 2.391}, "bond_angles_degrees": [101.6, 107.3, 107.7, 109.3, 113.0, 117.4]}]}, "near_atoms_in_HSE06_angstrom": {"start": {"H212": [1.08, 1.08, 0.52], "O210": [1.48, 1.87, 0.16], "F209": [0.09, -0.26, -0.74], "H211": [0.73, 2.38, -0.18], "Si100": [1.26, -1.07, -1.52], "O197": [-2.38, 1.62, 0.16], "O107": [-1.67, 1.31, -2.34], "O192": [-1.94, 0.24, 2.34], "O108": [-0.5, 3.11, -1.21], "Si97": [-1.98, 2.41, -1.19], "O172": [1.99, 1.05, 2.68], "Si105": [2.65, -2.02, 0.07], "O174": [3.14, -0.69, 0.91], "Si92": [0.11, -2.43, -2.97], "Si135": [2.98, -0.19, 2.45], "O190": [-1.59, -3.33, -0.21], "O200": [2.12, -3.07, 1.22], "Ge93": [2.87, 0.34, -2.64], "O204": [-2.48, -2.38, 2.03], "Si89": [-2.65, 0.19, -3.02], "Si134": [-2.57, -1.1, 2.99], "O206": [2.33, -1.44, 3.27], "O157": [0.59, 3.27, 2.71], "Si90": [0.3, 3.39, -2.68], "Si127": [2.05, 2.65, 2.91], "Si117": [1.93, -2.94, 2.83], "O183": [0.39, -3.31, 3.16], "O171": [4.24, 2.44, -0.18], "O203": [2.38, 4.41, -0.23], "O188": [3.17, 3.38, 2.02], "Si123": [3.64, 3.75, 0.53], "Si98": [1.56, 4.97, -1.52]}, "top, those over 0.1 Å from the start": {"H212": [0.0, 0.0, 0.0], "O210": [0.78, 0.61, -0.48], "F209": [-0.33, -1.21, -0.02], "H211": [0.49, 1.46, -0.86], "Si100": [1.26, -0.88, -1.34], "O107": [-1.64, 1.2, -2.25], "O108": [-0.36, 2.93, -1.22], "O172": [1.98, 1.14, 2.44], "O174": [3.33, -0.7, 0.93], "Si92": [0.11, -2.3, -2.81], "O190": [-1.65, -3.54, -0.14], "O206": [2.26, -1.32, 3.22], "O171": [4.15, 2.34, -0.15], "O203": [2.33, 4.25, -0.3]}, "end, those over 0.1 Å from the start": {"H212": [0.09, -0.5, 0.68], "O210": [0.31, 0.03, -0.75], "F209": [0.2, -1.04, 1.46], "H211": [-0.4, 0.44, -1.29], "Si100": [1.35, -1.01, -1.54], "O107": [-1.64, 1.19, -2.19], "O192": [-2.04, 0.31, 2.37], "O172": [1.94, 1.13, 2.47], "Ge93": [2.95, 0.32, -2.72], "O171": [4.12, 2.37, -0.18], "O203": [2.33, 4.31, -0.25]}}, "other_routes_in_r²SCAN": ["Its top lies 0.11 eV over the given one's.", "Its top lies 0.19 eV over the given one's."], "run_times": ["r²SCAN relaxation in our DFT code (208 atoms): 57 s on 16 vCPUs (AMD EPYC).", "r²SCAN single point with a search for lower states in our DFT code, 5 runs (208 to 211 atoms): 101 to 165 s each on 16 vCPUs (AMD EPYC, Intel Xeon).", "sketches of the reaction's routes from a model of springs: 5 s on 2 vCPUs (AMD EPYC).", "searches for saddles and their ends with a learned potential, and not DFT (211 atoms): 32 s on one shared H100.", "r²SCAN single point in our DFT code, 4 runs (211 atoms): 55 to 76 s each on 16 vCPUs (AMD EPYC 9755, Intel Xeon).", "r²SCAN relaxation of a reaction's end in our DFT code, 9 runs (208 to 211 atoms): 69 to 325 s each on 16 vCPUs (AMD EPYC, Intel Xeon, Intel Xeon 6975P-C).", "r²SCAN elastic band in our DFT code, 3 runs (211 atoms): 961 to 2,213 s each on 16 vCPUs (AMD EPYC, Intel Xeon, Intel Xeon 6975P-C).", "HSE06 relaxation in our DFT code (208 atoms): 292 s on 16 vCPUs (AMD EPYC).", "HSE06 single point with a search for lower states in our DFT code (208 atoms): 31 s on one H200.", "HSE06 relaxation of a reaction's end in our DFT code, 3 runs (208 to 211 atoms): 274 to 434 s each on 16 vCPUs (AMD EPYC).", "HSE06 elastic band in our DFT code (211 atoms): 1,990 s on 32 vCPUs (AMD EPYC).", "HSE06 single point with a search for lower states in our DFT code, 4 runs (208 to 211 atoms): 568 to 997 s each on 32 vCPUs (AMD EPYC, Intel Xeon).", "HISS single point with a search for lower states in our DFT code, 4 runs (208 to 211 atoms): 508 to 670 s each on 32 vCPUs (AMD EPYC).", "HISS single point with a search for lower states in our DFT code (208 atoms): 64 s on one H100.", "RPBE single point with a search for lower states in our DFT code, 5 runs (208 to 211 atoms): 68 to 158 s each on 16 vCPUs (AMD EPYC, Intel Xeon).", "r²SCAN+rVV10 single point with a search for lower states in our DFT code, 5 runs (208 to 211 atoms): 103 to 186 s each on 16 vCPUs (AMD EPYC, Intel Xeon 6975P-C).", "r²SCAN displacements of hydrogen in our DFT code, 3 runs (211 atoms): 133 to 231 s each on 16 vCPUs (AMD EPYC, Intel Xeon)."]}